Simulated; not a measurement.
{"formula": "MgCd(CO3)2", "space_group": "R-3", "property": "refractive index and optical absorption", "method": {"name": "r²SCAN by independent particles, moved to HSE06's gap, without excitons, local fields, phonons or spin–orbit coupling", "program": "dft", "known_error": "In our tests on 54 crystals with direct gaps over 1.2 eV, it missed the refractive index measured below the gap by 3% on average, while Abbe numbers were about a quarter too high, and absorption near the edge was often only half the measured."}, "notes": ["Local fields, which are strong in a molecule or a molecular ion, would lower the index most along its bonds, and can halve the birefringence, though they hardly changed a carbonate's.", "The remaining notes are on the crystal's structure and ground state.", "The gap in r²SCAN is typically 20 to 30% too narrow, by our tests."], "values": {"refractive_index_at_long_wavelengths": 1.7, "electronic_permittivity": 2.9, "refractive_index_at_589_nm": 1.72, "refractive_index_at_589_nm_by_polarisation": {"across c": 1.78, "along c": 1.58}, "birefringence_at_long_wavelengths": 0.192, "birefringence_at_589_nm": 0.202, "abbe_number": 60, "onset_of_direct_absorption_at_1_per_μm_eV": 6.51, "onset_above_band_gap_eV": 0.81, "onset_of_direct_absorption_at_10_per_μm_eV": 7.02, "direct_absorption_at_589_nm_per_μm": 0, "efficiency_of_an_ideal_solar_cell_0.5_μm_thick_by_direct_absorption_percent": 0.0}, "structure": {"cell": {"a": 4.787, "c": 15.572}, "sites": [["Mg", "3a", 0, 0, 0], ["Cd", "3b", 0, 0, 0.5], ["C", "6c", 0, 0, 0.2553], ["O", "18f", 0.0285, 0.2815, 0.7452]], "relaxed_in": "r²SCAN", "starting_structure": "a calculated one from the Materials Project"}, "ground_state": {"method": "r²SCAN", "program": "dft", "energy_above_hull_meV_per_atom": 0, "magnetic_order": "none"}, "notes_on_the_results": {"notes": ["Every transition is moved up by 1.22 eV, which makes the least direct gap 6.51 eV, as in HSE06. The band gap in HSE06 is 5.69 eV, and without phonons nothing is absorbed between the two.", "The transition across r²SCAN's least direct gap, at Γ, is allowed: its Kane energy 2|p|²/m is 1.93 eV, as a mean over polarisations (2.9 across c and 0.00 along c). That is summed over the 2 transitions within about 0.03 eV of the lowest.", "Some polarisation reaches 1 per μm at 6.51 eV, and at 6.68 eV all of them do, a spread of 0.17 eV. By axis, it is first reached at 6.51 eV across c and 6.68 eV along c.", "Up to 14 eV, the mean ε₂, smoothed by 0.1 eV, has peaks of 3.6 at 8.8 eV, 1.7 at 10.7 eV, 1.8 at 11.4 eV and 1.9 at 13.4 eV.", "The onsets share the error of HSE06's gap. In our tests on crystals other than halides to which it gave 4 to 6 eV, HSE06 missed 14 measured band gaps by 0.4 eV on average, nearly always too narrow, and 28 edges of absorption by as much, either way."]}, "run_times": {"this_property": ["HSE06 single point with band energies (10 atoms, 4×4×4 k-mesh, bands at 2 k-points): 8 s on 16 vCPUs (AMD EPYC).", "r²SCAN single point with independent-particle optics (10 atoms, 196 k-points, 63 bands, k·p interpolation between the k-points): 12 s on 4 vCPUs (AMD EPYC).", "r²SCAN single point with independent-particle optics (10 atoms, 196 k-points, 1 k-point for the optics, 18 empty bands): 5 s on 4 vCPUs (AMD EPYC).", "Together these used 3.3 vCPU-minutes."]}}